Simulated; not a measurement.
{"formula": "MnNi4Ga3", "space_group": "R-3m", "property": "relaxed structure and formation energy", "method": {"name": "r²SCAN", "program": "dft", "known_error": "On magnetic metals in our tests, it missed measured formation enthalpies by 0.08 eV per atom and volumes by 2% on average. Its competing phases and elements may have used any of our builds. Put on one zero, their energies agreed within 0.13 meV per atom in nine of ten, but about one magnetic run in fifty ended in another state."}, "notes": ["A learned potential took the relaxation's first steps, and DFT finished it. No distortion of lower symmetry was looked for, except any that an order of spins or orbitals brings, so the crystal may be unstable against one.", "The hull is built from a list of measured and predicted phases of these elements, in the same method. Most of those were relaxed by a learned potential and then loosely by DFT, which in a few left the potential's cell as it was.", "In our tests the cohesive energies of 22 transition metals missed by 0.4 eV per atom on average, and a compound carries its elements' errors in proportion.", "The states at the Fermi level are averaged over about 0.1 eV.", "A label such as Ni1 counts that element's sites, in the structure's order.", "The formation energy is relative to antiferromagnetic δ-Mn (lower in r²SCAN than its usual form), ferromagnetic fcc Ni and α-Ga.", "Our list of phases has no other structure of this formula, so none was compared.", "r²SCAN can give a metal moments that are too large, or that the real one lacks, and can choose the wrong order."], "structure": {"cell": {"a": 4.072, "c": 20.029}, "sites": [["Mn", "3a", 0, 0, 0], ["Ni", "6c", 0, 0, 0.1276], ["Ni", "6c", 0, 0, 0.3776], ["Ga", "3b", 0, 0, 0.5], ["Ga", "6c", 0, 0, 0.2536]], "relaxed_in": "r²SCAN", "before_relaxation": {"source": "a calculated one from the Alexandria database", "space_group": "R-3m", "cell": {"a": 4.114, "c": 20.229}, "sites": [["Mn", "3a", 0, 0, 0], ["Ni", "6c", 0, 0, 0.1272], ["Ni", "6c", 0, 0, 0.3776], ["Ga", "3b", 0, 0, 0.5], ["Ga", "6c", 0, 0, 0.2544]]}}, "values": {"formation_energy_eV_per_atom": -0.37, "energy_above_hull_meV_per_atom": 26, "cohesive_energy_eV_per_atom": 4.17, "band_gap_eV": 0.0, "states_at_fermi_level_per_eV_per_atom": 0.44, "unenhanced_sommerfeld_coefficient_mJ_per_K2_per_mol_of_atoms": 1.04, "density_g_per_cm3": 8.64, "volume_Å3_per_atom": 11.98, "magnetic_order": "ferromagnetic", "kind_of_order_is_decided_in_this_method": true, "net_moment_μB_per_formula_unit": 4.6, "dimensions_of_bonding": 3, "is_polar": false, "nearest_neighbours_Å": {"Ni–Ga": 2.45, "Mn–Ni": 2.51}, "neighbours": {"Mn": "8 Ni (6 at 2.51 and 2 at 2.56 Å) and 6 Ga at 2.84 Å", "Ni1": "7 Ga (3 at 2.48, 1 at 2.52 and 3 at 2.54 Å), 1 Mn at 2.56 Å and 6 Ni (3 at 2.82 and 3 at 2.88 Å)", "Ni2": "5 Ga (1 at 2.45, 3 at 2.46 and 1 at 2.48 Å), 3 Mn at 2.51 Å and 6 Ni (3 at 2.88 and 3 at 2.94 Å)", "Ga1": "8 Ni (2 at 2.45 and 6 at 2.48 Å) [cube]", "Ga2": "8 Ni at 2.46 to 2.54 Å and 3 Mn at 2.84 Å"}, "shortest_distances_of_other_pairs_Å": {"Ga–Ga": 2.93}, "lowest_mixture_of_other_formulas": [{"formula": "NiGa", "space_group": "P6/mmm", "share_of_atoms": 0.5, "formation_energy_eV_per_atom": -0.402, "structure_is_by_analogy": true}, {"formula": "Ni2MnGa", "space_group": "I4/mmm", "share_of_atoms": 0.5, "formation_energy_eV_per_atom": -0.391, "structure_is_from": "the Materials Project"}], "energy_above_that_mixture_meV_per_atom": 26}, "notes_on_the_results": {"notes": ["The NiGa in the mixture lies 41 meV per atom below a measured form, which is in space group Pm-3m (COD 1523760).", "The relaxed crystal is itself among the listed phases, one from Alexandria."]}, "run_times": {"relaxation_and_ground_state": ["The learned potential PET-OMat, first guess at the structure, which DFT may not use (8 atoms): 6 s on 4 vCPUs (Intel Xeon).", "r²SCAN single point, 8 runs (spin-polarised): from 8 s (8 atoms, 108 k-points) to 57 s (16 atoms, 250 k-points, light settings) on 4 vCPUs, summing to 3.3 min.", "r²SCAN single point, 4 runs (spin-polarised, light settings): from 11 s (8 atoms, 1,600 k-points) to 2.5 min (32 atoms, 400 k-points) on 16 vCPUs, summing to 3.9 min.", "r²SCAN relaxation (8 atoms, 500 k-points, spin-polarised, 5 steps): 31 s on 4 vCPUs (Intel Xeon Platinum 8488C).", "r²SCAN single point (8 atoms, 500 k-points, spin-polarised, light settings): 47 s on 4 vCPUs (Intel Xeon 6975P-C).", "r²SCAN single point with band energies (8 atoms, 864 k-points, bands at 213 k-points, spin-polarised): 24 s on 4 vCPUs (AMD EPYC 9R45).", "Together these used 83 vCPU-minutes."]}}